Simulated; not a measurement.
{"material": "Pt₇Cu on GaN(10-10)", "family": "contacts to nitride semiconductors", "design": {"semiconductor": "GaN", "face": "(10-10)", "contact": "Pt7Cu"}, "name": "Pt₇Cu on GaN(10-10)", "semiconductor": "GaN", "semiconductor_face": "(10-10)", "contact": "Pt7Cu", "contact_structure": "relaxed from COD 9017665", "contact_space_group": "Fm-3m", "spin": "none, so any magnetic order is left out", "terminating_element": null, "segregated_element": null, "method": "Periodic cells of alternating semiconductor and contact, each with two interfaces and its own orientation of the contact, which takes the strain. The learned potential PET-MAD chose each cell's endings and arrangement. Our DFT code then relaxed all but the semiconductor's middle in r²SCAN (PAW, 480 eV). A barrier joins r²SCAN's Fermi level to the bulk's HSE06 band edges through the electrostatic potential in that middle, with spin–orbit coupling in the valence edge. It and the interface energy are means of the cell's two interfaces. The interface energy is against the bulk semiconductor and the strained contact, whose strain energy is the learned potential's, at the chemical potentials given, which are in the middle of any range that is left free, and against the pure element for any added atoms. That with no reservoir has each cell at the potentials that favour it least, of those that the two crystals allow. A relaxation has settled once its forces are under 0.12 eV/Å and the next step promises under 0.03 eV, or once they are under 0.35 eV/Å and two steps have gained under 0.03 eV.", "check_against_measurements": {"summary": "This method failed its comparison with measurements on such contacts. Against published electron barriers of 13 contacts on GaN and AlN, it was 1.16 eV off (root mean square), though studies of n-type and p-type layers differ by more than that among themselves. Within one study, the difference between two contacts was 1.00 eV off, which is worse than the 0.42 eV of predicting none. AlGaN₂, BN, most compounds and interface energies are unchecked. That comparison came before the search was made to favour stoichiometric faces, and a rerun of most of its cases was still worse than predicting none. The calculated gaps of GaN and AlN are 3.15 and 5.61 eV, against a measured 3.43 (Liu et al., MRS Proceedings) and 6.02 (Physical Review B 82, 075208, 2010). So these values are this method's, and aren't known to be a real contact's.", "properties": {}}, "notes": ["with one cell, the barrier is that of the arrangement found, and another search could give a different one", "every interface is clean and at 0 K; the search lets the outer 3 to 4 Å of each crystal mix, which for a reactive metal can take up most or all of the contact, as that may be only 11 Å thick", "the search is short and can miss the lowest arrangement, and the barriers have no image lowering or band bending", "the k-mesh is shifted to leave out the zone's centre, so states at a band's very edge aren't sampled; a negative barrier means that the Fermi level lies in the band, and its size is rough", "VASP supplied the band edges' small steps from the k-mesh to the true extrema, and the spin–orbit shift", "in choosing the cells, any more or less N than a stoichiometric face has was priced at whichever end of the semiconductor's range of chemical potentials favours it least"], "electron_barrier_eV": 1.56, "hole_barrier_eV": 1.59, "hse06_band_gap_eV": 3.15, "interface_energy_J_per_m2": 1.54, "interface_energy_with_no_reservoir_J_per_m2": 1.61, "values_are": "means over the cells", "cells_without_a_result": 0, "barrier_standard_error_eV": 0.27, "barrier_standard_error_is": "from the 0.27 eV by which such a contact's cells usually scatter", "chemical_potentials_against_the_elements_eV": {"Ga": -0.65, "N": -0.65, "Pt": -0.05, "Cu": -0.36}, "cells": [{"contact_face": "(111)", "contact_strains_percent": [0.0, -5.9], "area_angstrom2": 49.7, "formula": "Cu6Ga48N48Pt50", "electron_barrier_eV": 1.56, "hole_barrier_eV": 1.59, "interface_energy_J_per_m2": 1.54, "k_mesh": [6, 4, 1], "largest_force_eV_per_angstrom": 0.099, "relaxation_settled": true, "thickest_mixed_layer_angstrom": 0.0, "contact_atoms": 56, "contact_atoms_over_3.6_angstrom_from_the_semiconductors": 40, "structure_from_the_learned_potential": {"lattice_angstrom": [[0.0, 5.194, 0.0], [-9.565, 0.0, 0.0], [-2.839, 0.014, 38.839]], "species": ["Pt", "Pt", "Cu", "Pt", "Pt", "Cu", "Pt", "Pt", "Pt", "Pt", "Pt", "Pt", "Pt", "Pt", "Pt", "Pt", "N", "Ga", "N", "Ga", "Ga", "N", "Ga", "N", "Ga", "Ga", "N", "N", "N", "Ga", "Ga", "Ga", "N", "N", "N", "N", "Ga", "Ga", "N", "Ga", "Ga", "N", "Ga", "N", "Ga", "N", "Ga", "N", "Ga", "N", "Ga", "N", "Ga", "N", "Ga", "N", "Ga", "N", "Ga", "N", "Ga", "N", "Ga", "N", "Ga", "N", "Ga", "N", "Ga", "N", "Ga", "N", "Ga", "N", "Ga", "N", "Ga", "N", "Ga", "N", "Ga", "N", "Ga", "N", "Ga", "N", "Ga", "N", "Ga", "N", "Ga", "Ga", "N", "N", "N", "N", "Ga", "Ga", "Ga", "N", "N", "N", "Ga", "Ga", "N", "Ga", "N", "Ga", "Ga", "N", "Ga", "N", "Pt", "Pt", "Pt", "Pt", "Pt", "Pt", "Pt", "Pt", "Pt", "Pt", "Cu", "Pt", "Pt", "Cu", "Pt", "Pt", "Pt", "Pt", "Pt", "Pt", "Pt", "Pt", "Pt", "Pt", "Cu", "Cu", "Pt", "Pt", "Pt", "Pt", "Pt", "Pt", "Pt", "Pt", "Pt", "Pt", "Pt", "Pt", "Pt", "Pt"], "cartesian_positions_angstrom": [[-8.076, 4.143, -14.906], [-0.958, 0.215, -14.869], [-0.973, 2.813, -14.835], [-3.436, 4.212, -14.733], [-8.084, 1.553, -14.732], [-5.717, 0.262, -14.736], [-3.281, 1.639, -14.553], [-5.739, 2.858, -14.505], [-0.064, 3.944, -12.693], [-7.256, 0.044, -12.498], [-0.07, 1.355, -12.468], [-2.437, 0.052, -12.444], [-4.879, 1.144, -12.334], [-2.325, 2.648, -12.096], [-7.338, 2.658, -12.116], [-4.815, 3.692, -12.066], [-1.648, 3.207, -10.122], [-7.936, 5.158, -10.122], [-7.916, 3.192, -10.124], [-1.623, 5.166, -10.111], [-4.782, 0.13, -10.014], [-4.784, 3.379, -9.966], [-0.0, 2.543, -9.324], [-9.56, 0.591, -9.252], [-3.203, 2.618, -9.167], [-6.36, 2.613, -9.166], [-3.165, 0.68, -9.13], [-6.403, 0.675, -9.13], [0.0, 3.209, -7.438], [-9.564, 5.171, -7.383], [-3.185, 5.196, -7.314], [-6.382, 5.194, -7.314], [-3.189, 3.246, -7.322], [-6.378, 3.244, -7.322], [-1.574, 0.635, -6.438], [-7.992, 0.634, -6.437], [-7.989, 2.591, -6.454], [-1.577, 2.592, -6.454], [-4.784, 0.647, -6.415], [-4.782, 2.602, -6.416], [-4.782, 0.0, -4.583], [-4.783, 3.243, -4.583], [-1.589, -0.001, -4.597], [-1.589, 3.236, -4.608], [-7.976, -0.002, -4.596], [-7.977, 3.235, -4.608], [-6.377, 2.599, -3.682], [-6.377, 0.642, -3.682], [-3.188, 2.599, -3.682], [-3.188, 0.642, -3.682], [0.0, 2.599, -3.682], [0.0, 0.642, -3.682], [-3.188, 0.002, -1.841], [-3.188, 3.239, -1.841], [0.0, 0.002, -1.841], [0.0, 3.239, -1.841], [-6.377, 0.002, -1.841], [-6.377, 3.239, -1.841], [-4.783, 2.599, -0.92], [-4.783, 0.642, -0.92], [-1.594, 2.599, -0.92], [-1.594, 0.642, -0.92], [-7.971, 2.599, -0.92], [-7.971, 0.642, -0.92], [-1.594, 0.002, 0.92], [-1.594, 3.239, 0.92], [-7.971, 0.002, 0.92], [-7.971, 3.239, 0.92], [-4.783, 0.002, 0.92], [-4.783, 3.239, 0.92], [-3.188, 2.599, 1.841], [-3.188, 0.642, 1.841], [0.0, 2.599, 1.841], [0.0, 0.642, 1.841], [-6.377, 2.599, 1.841], [-6.377, 0.642, 1.841], [0.0, 0.002, 3.682], [0.0, 3.239, 3.682], [-6.377, 0.002, 3.682], [-6.377, 3.239, 3.682], [-3.188, 0.002, 3.682], [-3.188, 3.239, 3.682], [-1.599, 2.598, 4.598], [-1.6, 0.641, 4.608], [-7.97, 2.6, 4.584], [-7.971, 0.648, 4.583], [-4.777, 2.598, 4.597], [-4.778, 0.641, 4.607], [-7.971, 5.206, 6.417], [-7.97, 3.252, 6.415], [-4.765, 5.195, 6.454], [-1.612, 5.196, 6.455], [-4.763, 3.239, 6.437], [-1.616, 3.239, 6.439], [-6.377, 0.656, 7.323], [-0.001, 0.659, 7.322], [-6.372, 2.606, 7.315], [-0.003, 2.608, 7.314], [-3.19, 2.583, 7.383], [-3.19, 0.622, 7.439], [-6.35, 3.286, 9.131], [-0.023, 3.293, 9.128], [-6.394, 5.224, 9.168], [-9.55, 5.229, 9.167], [-3.195, 3.202, 9.251], [-3.188, 5.154, 9.326], [-7.971, 0.799, 9.965], [-7.971, 2.744, 10.016], [-1.564, 2.586, 10.109], [-4.839, 0.61, 10.127], [-4.817, 2.577, 10.126], [-1.54, 0.626, 10.124], [-7.943, 1.11, 12.064], [-5.424, 0.072, 12.114], [-0.871, 0.067, 12.096], [-7.885, 3.756, 12.337], [-0.763, 2.664, 12.446], [-3.127, 3.964, 12.465], [-5.509, 2.653, 12.498], [-3.134, 1.358, 12.7], [-7.026, 0.266, 14.501], [-9.484, 4.238, 14.559], [-7.049, 2.864, 14.733], [-9.331, 1.618, 14.727], [-4.682, 4.16, 14.731], [-2.225, 0.224, 14.835], [-2.245, 2.821, 14.87], [-4.692, 1.555, 14.908], [-8.593, 2.874, 17.069], [-3.83, 0.268, 17.121], [-1.41, 1.582, 17.133], [-6.222, 4.17, 17.013], [-1.402, 4.178, 17.068], [-6.237, 1.567, 17.121], [-8.588, 0.274, 16.99], [-3.832, 2.871, 17.154], [-0.607, 2.878, 19.426], [-5.444, 0.281, 19.41], [-0.617, 0.287, 19.386], [-5.437, 2.884, 19.454], [-7.806, 1.584, 19.477], [-3.022, 4.171, 19.391], [-7.812, 4.181, 19.358], [-3.032, 1.574, 19.451], [-7.021, 0.282, 21.765], [-2.219, 2.87, 21.719], [-9.378, 4.168, 21.716], [-4.648, 1.588, 21.776], [-9.393, 1.578, 21.822], [-4.639, 4.185, 21.707], [-7.028, 2.876, 21.847], [-2.218, 0.279, 21.687]]}, "structure_relaxed_in_r2scan": {"lattice_angstrom": [[0.0, 5.194, 0.0], [-9.565, 0.0, 0.0], [-2.776, 0.036, 38.849]], "species": ["Pt", "Pt", "Cu", "Pt", "Pt", "Cu", "Pt", "Pt", "Pt", "Pt", "Pt", "Pt", "Pt", "Pt", "Pt", "Pt", "N", "Ga", "N", "Ga", "Ga", "N", "Ga", "N", "Ga", "Ga", "N", "N", "N", "Ga", "Ga", "Ga", "N", "N", "N", "N", "Ga", "Ga", "N", "Ga", "Ga", "N", "Ga", "N", "Ga", "N", "Ga", "N", "Ga", "N", "Ga", "N", "Ga", "N", "Ga", "N", "Ga", "N", "Ga", "N", "Ga", "N", "Ga", "N", "Ga", "N", "Ga", "N", "Ga", "N", "Ga", "N", "Ga", "N", "Ga", "N", "Ga", "N", "Ga", "N", "Ga", "N", "Ga", "N", "Ga", "N", "Ga", "N", "Ga", "N", "Ga", "Ga", "N", "N", "N", "N", "Ga", "Ga", "Ga", "N", "N", "N", "Ga", "Ga", "N", "Ga", "N", "Ga", "Ga", "N", "Ga", "N", "Pt", "Pt", "Pt", "Pt", "Pt", "Pt", "Pt", "Pt", "Pt", "Pt", "Cu", "Pt", "Pt", "Cu", "Pt", "Pt", "Pt", "Pt", "Pt", "Pt", "Pt", "Pt", "Pt", "Pt", "Cu", "Cu", "Pt", "Pt", "Pt", "Pt", "Pt", "Pt", "Pt", "Pt", "Pt", "Pt", "Pt", "Pt", "Pt", "Pt"], "cartesian_positions_angstrom": [[-8.083, 4.12, -14.888], [-0.964, 0.231, -14.887], [-0.963, 2.827, -14.837], [-3.419, 4.198, -14.711], [-8.083, 1.528, -14.808], [-5.726, 0.247, -14.798], [-3.296, 1.629, -14.564], [-5.747, 2.836, -14.459], [-0.051, 3.975, -12.666], [-7.259, 0.087, -12.512], [-0.05, 1.386, -12.538], [-2.407, 0.086, -12.472], [-4.856, 1.066, -12.336], [-2.308, 2.674, -12.071], [-7.325, 2.693, -12.093], [-4.818, 3.619, -12.038], [-1.649, 3.22, -10.11], [-7.924, 5.175, -10.132], [-7.921, 3.219, -10.111], [-1.634, 5.177, -10.129], [-4.781, 0.133, -10.02], [-4.781, 3.388, -9.954], [-0.002, 2.556, -9.324], [-9.56, 0.606, -9.262], [-3.202, 2.62, -9.165], [-6.364, 2.62, -9.17], [-3.166, 0.685, -9.119], [-6.4, 0.684, -9.122], [-0.001, 3.218, -7.436], [-9.564, 5.177, -7.392], [-3.186, 5.197, -7.312], [-6.381, 5.196, -7.313], [-3.188, 3.25, -7.317], [-6.379, 3.249, -7.32], [-1.572, 0.638, -6.438], [-7.993, 0.638, -6.437], [-7.989, 2.594, -6.455], [-1.576, 2.594, -6.455], [-4.784, 0.649, -6.411], [-4.784, 2.603, -6.416], [-4.783, 0.0, -4.584], [-4.783, 3.243, -4.582], [-1.588, -0.001, -4.6], [-1.589, 3.235, -4.607], [-7.977, -0.001, -4.599], [-7.977, 3.236, -4.607], [-6.377, 2.599, -3.682], [-6.377, 0.642, -3.682], [-3.188, 2.599, -3.682], [-3.188, 0.642, -3.682], [0.0, 2.599, -3.682], [0.0, 0.642, -3.682], [-3.188, 0.002, -1.841], [-3.188, 3.239, -1.841], [0.0, 0.002, -1.841], [0.0, 3.239, -1.841], [-6.377, 0.002, -1.841], [-6.377, 3.239, -1.841], [-4.783, 2.599, -0.92], [-4.783, 0.642, -0.92], [-1.594, 2.599, -0.92], [-1.594, 0.642, -0.92], [-7.971, 2.599, -0.92], [-7.971, 0.642, -0.92], [-1.594, 0.002, 0.92], [-1.594, 3.239, 0.92], [-7.971, 0.002, 0.92], [-7.971, 3.239, 0.92], [-4.783, 0.002, 0.92], [-4.783, 3.239, 0.92], [-3.188, 2.599, 1.841], [-3.188, 0.642, 1.841], [0.0, 2.599, 1.841], [0.0, 0.642, 1.841], [-6.377, 2.599, 1.841], [-6.377, 0.642, 1.841], [0.0, 0.002, 3.682], [0.0, 3.239, 3.682], [-6.377, 0.002, 3.682], [-6.377, 3.239, 3.682], [-3.188, 0.002, 3.682], [-3.188, 3.239, 3.682], [-1.6, 2.597, 4.6], [-1.6, 0.64, 4.606], [-7.971, 2.598, 4.584], [-7.971, 0.647, 4.581], [-4.777, 2.597, 4.599], [-4.777, 0.641, 4.606], [-7.972, 5.204, 6.416], [-7.972, 3.251, 6.41], [-4.767, 5.195, 6.455], [-1.614, 5.195, 6.454], [-4.763, 3.239, 6.437], [-1.619, 3.239, 6.437], [-6.377, 0.658, 7.319], [-0.003, 0.658, 7.316], [-6.375, 2.605, 7.313], [-0.005, 2.606, 7.311], [-3.192, 2.586, 7.391], [-3.19, 0.627, 7.435], [-6.357, 3.289, 9.121], [-0.026, 3.29, 9.117], [-6.394, 5.225, 9.169], [-9.556, 5.226, 9.164], [-3.198, 3.212, 9.261], [-3.192, 5.162, 9.324], [-7.978, 0.801, 9.951], [-7.976, 2.739, 10.019], [-1.558, 2.589, 10.125], [-4.838, 0.632, 10.111], [-4.833, 2.587, 10.132], [-1.544, 0.632, 10.108], [-7.947, 1.038, 12.034], [-5.441, 0.112, 12.093], [-0.893, 0.097, 12.072], [-7.917, 3.679, 12.336], [-0.802, 2.703, 12.47], [-3.155, 4.003, 12.544], [-5.512, 2.701, 12.507], [-3.153, 1.398, 12.663], [-7.039, 0.257, 14.459], [-9.485, 4.24, 14.565], [-7.06, 2.86, 14.793], [-9.37, 1.614, 14.706], [-4.704, 4.144, 14.806], [-2.257, 0.248, 14.839], [-2.257, 2.847, 14.887], [-4.702, 1.542, 14.882], [-8.601, 2.86, 17.068], [-3.82, 0.264, 17.133], [-1.402, 1.57, 17.115], [-6.22, 4.173, 17.078], [-1.398, 4.168, 17.092], [-6.235, 1.566, 17.119], [-8.57, 0.258, 16.947], [-3.837, 2.868, 17.17], [-0.608, 2.865, 19.423], [-5.425, 0.268, 19.423], [-0.601, 0.27, 19.364], [-5.431, 2.867, 19.485], [-7.79, 1.565, 19.458], [-3.019, 4.167, 19.428], [-7.806, 4.162, 19.384], [-3.014, 1.57, 19.424], [-6.987, 0.27, 21.774], [-2.203, 2.868, 21.718], [-9.352, 4.17, 21.722], [-4.625, 1.58, 21.76], [-9.367, 1.584, 21.762], [-4.621, 4.175, 21.736], [-7.018, 2.863, 21.903], [-2.185, 0.278, 21.678]]}}], "notes_on_the_results": {"notes": ["the search could add or remove atoms at the chemical potentials given, as if from a reservoir, and the interface energy includes what that gained; had the two crystals been their only source, with pure elements left over, the same cells would give 1.61 J/m², or less if those elements reacted in turn"]}, "run_times": ["structure search with the learned potential PET-MAD (152 atoms): 878 s on 16 vCPUs (AMD EPYC).", "r²SCAN relaxation in our DFT code (152 atoms): 271 s on 16 vCPUs (AMD EPYC).", "r²SCAN single point in our DFT code (152 atoms): 1,036 s on 16 vCPUs (AMD EPYC)."]}